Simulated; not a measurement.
{"formula": "Cs3Zr7BCl20", "space_group": "R-3c", "property": "spin–orbit splittings at the band edges", "method": {"name": "r²SCAN with spin–orbit coupling", "program": "dft", "known_error": "In our tests on 11 semiconductors with no atom heavier than tellurium, r²SCAN's split-off energies were typically 5% under the measured ones (in Carrier and Wei, arXiv:cond-mat/0403409), while its gaps are usually too narrow, and its spin splittings have had only one test against measurement (Sakano et al., arXiv:1205.3005)."}, "notes": ["The bands, and so the gap, were made self-consistent with spin–orbit coupling, with no atom moved.", "The crystal has an inversion, which with time reversal keeps every level twofold, so no band's spins are split.", "Coordinates of k are in the reciprocal axes of the conventional cell.", "The remaining notes are on the crystal's structure and ground state.", "The gap of a halide in r²SCAN+rVV10 is typically 25 to 35% too narrow, by our tests."], "values": {"r²SCAN_gap_without_the_coupling_eV": 1.42, "r²SCAN_gap_with_the_coupling_eV": 1.41, "valence_top_at": "Γ", "conduction_bottom_at": "zone-boundary point k = (0, 0.5, 1)", "valence_spin_splitting_meV": 0, "valence_spin_splitting_coefficient_α_eV_Å": 0, "conduction_spin_splitting_meV": 0, "conduction_spin_splitting_coefficient_α_eV_Å": 0}, "structure": {"cell": {"a": 12.672, "c": 34.634}, "sites": [["Cs", "18d", 0.5, 0, 0], ["Zr", "6a", 0, 0, 0.25], ["Zr", "36f", 0.0061, 0.1512, 0.0386], ["B", "6b", 0, 0, 0], ["Cl", "12c", 0, 0, 0.179], ["Cl", "18e", 0.1871, 0, 0.25], ["Cl", "18e", 0.6535, 0, 0.25], ["Cl", "36f", 0.006, 0.1655, 0.9152], ["Cl", "36f", 0.0056, 0.4941, 0.1664]], "relaxed_in": "r²SCAN+rVV10", "starting_structure": "a measured one from the Crystallography Open Database"}, "ground_state": {"method": "r²SCAN+rVV10", "program": "dft", "energy_above_hull_meV_per_atom": 1, "magnetic_order": "none"}, "notes_on_the_results": {"notes": ["Without the coupling, neither edge is a threefold level that lies clear of the other bands, so no split-off energy is given."]}, "run_times": {"this_property": ["r²SCAN single point, 2 runs (62 atoms): 12 s (2×2×2 k-mesh) and 16 s (3×3×3 k-mesh) on 16 vCPUs (AMD EPYC).", "r²SCAN single point with band energies, 2 runs (62 atoms, 2×2×2 k-mesh): 31 s (bands at 25 k-points) and 31 s (bands at 23 k-points) on 16 vCPUs (AMD EPYC).", "r²SCAN+SOC single point with band energies (62 atoms, 2×2×2 k-mesh, with a search for the band edges over many further k-points): 52 s on 16 vCPUs (AMD EPYC).", "Together these used 38 vCPU-minutes."]}}